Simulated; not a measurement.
{"formula": "Sr2LaRh4Sb3", "space_group": "P-4m2", "property": "magnetic moments under pressure", "method": {"name": "r²SCAN, from cells of slightly less and more volume with the shape and atoms relaxed, at 0 K", "program": "dft", "known_error": "In our tests of r²SCAN on three strongly magnetic metals, the net moment's fall with pressure was within 12% of the measured one in two of them, but three times too small in YFe₂, and in 29 crystals whose d ln m/d ln V was 1 or more, another meta-GGA found no magnetic order in half, and typically differed by a factor of two in the rest."}, "notes": ["The values leave out spin–orbit coupling."], "caution": "Some of these results are doubtful; see the notes after them.", "structure": {"cell": {"a": 4.592, "c": 11.031}, "sites": [["Sr", "2g", 0, 0.5, 0.2719], ["La", "1a", 0, 0, 0], ["Rh", "1c", 0.5, 0.5, 0.5], ["Rh", "1d", 0, 0, 0.5], ["Rh", "2g", 0, 0.5, 0.8578], ["Sb", "1b", 0.5, 0.5, 0], ["Sb", "2g", 0, 0.5, 0.6231]], "relaxed_in": "r²SCAN", "starting_structure": "a calculated one from the Alexandria database"}, "values": {"log_moment_slope_with_log_volume": 2.63, "hydrostatic_bulk_modulus_GPa": 92.0}, "ground_state": {"method": "r²SCAN", "program": "dft", "energy_above_hull_meV_per_atom": 36, "magnetic_order": "ferromagnetic", "kind_of_order_is_decided_in_this_method": false}, "notes_on_the_results": {"notes": ["With 2% less and more volume (steps of 0.02 in ln V), and the shape and atoms relaxed, in the same magnetic order, the pressure changes by +1.93 and −1.75 GPa, which is a bulk modulus of 92.0 GPa. Each 1% of volume changes a by 0.34% and c by 0.31%.", "The integral of the spin density's size, which is 0.08 μB per atom, changes by −4.94% when squeezed and by +5.56% when stretched, so d ln m/d ln V is 2.63. The net moment changes by −0.023 and +0.026 μB per formula unit.", "Its elastic constants didn't settle whether the structure is mechanically stable, and these results are for it with its symmetry kept.", "The remaining notes are on the crystal's structure and ground state.", "The magnetic order is undecided, since the lowest states are too close to rank with confidence. DFT often gives a metal weak moments that the real one lacks, so this one's may not be real."]}, "run_times": {"this_property": ["r²SCAN relaxation in a fixed cell, 5 runs (10 atoms, 384 k-points, spin-polarised): from 39 s to 94 s (both of those: 3 steps) on 16 vCPUs (Intel Xeon), summing to 5.6 min."]}}